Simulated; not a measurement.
{"formula": "Y4PdS2", "space_group": "Cmcm", "property": "relaxed structure and formation energy", "method": {"name": "r²SCAN", "program": "dft", "known_error": "On compounds other than oxides and halides in our tests, it missed measured formation enthalpies by 0.06 eV per atom and volumes by 1.6% on average. Its competing phases and elements may have used any of our builds. Put on one zero, their energies agreed within 0.13 meV per atom in nine of ten, but about one magnetic run in fifty ended in another state."}, "notes": ["A learned potential took the relaxation's first steps, and DFT finished it. No distortion of lower symmetry was looked for, except any that an order of spins or orbitals brings, so the crystal may be unstable against one.", "The hull is built from a list of measured and predicted phases of these elements, in the same method. Most of those were relaxed by a learned potential and then loosely by DFT, which in a few left the potential's cell as it was.", "In our tests the cohesive energies of 22 transition metals missed by 0.4 eV per atom on average, and a compound carries its elements' errors in proportion.", "The states at the Fermi level are averaged over about 0.1 eV.", "A label such as Y1 counts that element's sites, in the structure's order.", "Our list of phases has no other structure of this formula, so none was compared."], "caution": "Some of these results are doubtful; see the notes after them.", "structure": {"cell": {"a": 3.829, "b": 12.771, "c": 13.684}, "sites": [["Y", "4a", 0, 0, 0], ["Y", "4c", 0, 0.4457, 0.25], ["Y", "8f", 0, 0.2806, 0.6234], ["Pd", "4c", 0, 0.1095, 0.25], ["S", "8f", 0, 0.3616, 0.0614]], "relaxed_in": "r²SCAN", "before_relaxation": {"source": "a guess, made by putting other elements into another crystal's structure, and relaxing or resizing it with learned potentials", "space_group": "Cmcm", "cell": {"a": 3.857, "b": 12.797, "c": 13.668}, "sites": [["Y", "4a", 0, 0, 0], ["Y", "4c", 0, 0.4428, 0.25], ["Y", "8f", 0, 0.278, 0.6239], ["Pd", "4c", 0, 0.1108, 0.25], ["S", "8f", 0, 0.3629, 0.0601]]}}, "values": {"formation_energy_eV_per_atom": -1.572, "energy_above_hull_meV_per_atom": 8, "cohesive_energy_eV_per_atom": 5.36, "band_gap_eV": 0.0, "states_at_fermi_level_per_eV_per_atom": 0.5, "unenhanced_sommerfeld_coefficient_mJ_per_K2_per_mol_of_atoms": 1.18, "density_g_per_cm3": 5.22, "volume_Å3_per_atom": 23.9, "magnetic_order": "ferromagnetic", "kind_of_order_is_decided_in_this_method": false, "net_moment_μB_per_formula_unit": 0.43, "dimensions_of_bonding": 3, "is_polar": false, "nearest_neighbours_Å": {"Y–S": 2.73, "Y–Pd": 2.84}, "neighbours": {"Y1": "4 S at 2.74 Å [YS₄ square]", "Y2": "2 S at 2.79 Å and 2 Pd at 2.84 Å", "Y3": "3 S (1 at 2.73 and 2 at 2.77 Å), 2 Pd at 2.94 Å and 1 Y at 3.46 Å", "Pd": "6 Y (2 at 2.84 and 4 at 2.94 Å) [trigonal prism]", "S": "6 Y at 2.73 to 2.79 Å [SY₆ octahedron]"}, "shortest_distances_of_other_pairs_Å": {"Pd–Pd": 3.83}, "lowest_mixture_of_other_formulas": [{"formula": "Y6PdS4", "space_group": "Cmcm", "share_of_atoms": 0.786, "formation_energy_eV_per_atom": -1.841, "structure_is_by_analogy": true}, {"formula": "Y3Pd", "space_group": "Pnma", "share_of_atoms": 0.143, "formation_energy_eV_per_atom": -0.481, "structure_is_from": "the Materials Project"}, {"formula": "YPd", "space_group": "Cmcm", "share_of_atoms": 0.071, "formation_energy_eV_per_atom": -0.921, "structure_is_from": "the Materials Project"}], "energy_above_that_mixture_meV_per_atom": 8}, "notes_on_the_results": {"notes": ["Through its 4 S, Y1 shares edges with 4 Y, and corners with 12 Y (Y–S–Y 88 to 179°). Through its 2 S, Y2 shares corners with 10 Y (Y–S–Y 88 to 180°). Through its 3 S, Y3 shares edges with 3 Y, and corners with 9 Y (Y–S–Y 87 to 180°). That count leaves out Pd.", "The formation energy is relative to hcp Y (ferromagnetic in r²SCAN, unlike the real metal; the moments lower that metal by about 40 meV per Y atom), fcc Pd (ferromagnetic in r²SCAN, unlike the real metal; the moments lower that metal by about 10 meV per Pd atom) and orthorhombic S₈.", "The relaxed crystal is itself among the listed phases, one built by analogy with a form of Y₄PtS₂.", "The magnetic order is undecided, since the lowest states are too close to rank with confidence. DFT often gives a metal weak moments that the real one lacks, so this one's may not be real."]}, "run_times": {"relaxation_and_ground_state": ["The learned potential PET-MAD, first guess at the structure, which DFT may not use (14 atoms): 12 s on 4 vCPUs (AMD EPYC).", "r²SCAN single point, 8 runs (14 atoms): from 13 s (96 k-points, light settings) to 65 s (96 k-points, spin-polarised, light settings) on 4 vCPUs, summing to 5.2 min.", "r²SCAN single point, 5 runs: from 8 s (14 atoms, 324 k-points) to 50 s (28 atoms, 48 k-points, spin-polarised, light settings) on 16 vCPUs (AMD EPYC), summing to 2.7 min.", "r²SCAN relaxation, 3 runs (14 atoms): from 12 s (180 k-points, 4 steps) to 39 s (180 k-points, spin-polarised, 5 steps) on 16 vCPUs (AMD EPYC), summing to 69 s.", "r²SCAN single point with band energies (14 atoms, 324 k-points, bands at 150 k-points, spin-polarised): 60 s on 16 vCPUs (AMD EPYC).", "Together these used 99 vCPU-minutes."]}}